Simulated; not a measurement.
{"formula": "Pt2Al3", "space_group": "P-3m1", "property": "relaxed structure and ground state", "method": {"name": "HSEsol", "program": "dft", "in_general": "The crystal is relaxed with density functional theory in a plane-wave PAW code, using HSEsol, a hybrid of PBEsol with a quarter of exact exchange at short range, with spin. DFT starts from a learned potential's guess (PET-MAD or PET-OMat) where that lies near the starting structure, and from the starting structure too where the guess goes far. A few collinear magnetic orders are tried wherever a moment survives, and the relaxation keeps the starting symmetry unless such an order lowers it. All this is at 0 K, for perfectly ordered crystals, without zero-point energy, spin–orbit coupling, a Hubbard U or long-range dispersion forces. Here r²SCAN relaxes each crystal first and searches its magnetic orders. HSEsol then relaxes it again on a coarser k-mesh, and its energy is corrected to the usual mesh by the change that r²SCAN shows between the two. In HSE06, where we tested it, that leaves an error of about 2 meV per atom in an insulator, and up to 20 in a metal. Where both functionals give a crystal no moments and a gap of over 0.15 eV, and r²SCAN shows that the coarser mesh displaces its structure, that is corrected in the same way.", "caveats": ["HSEsol keeps HSE06's screening length, which HSE06's authors chose partly by its agreement with 13 solids' measured band gaps."]}, "notes": ["HSEsol began from r²SCAN's result, and ran on a coarser k-mesh. Its energy is corrected to the usual mesh by the change that r²SCAN shows between the two, which in a metal leaves it uncertain by 5 to 20 meV per atom."], "values": {"volume_Å3_per_atom": 15.66, "density_g_per_cm3": 9.99, "formation_energy_eV_per_atom": -1.157, "band_gap_eV": 0.0, "magnetic_order": "none"}, "structure": {"cell": {"a": 4.198, "c": 5.13}, "sites": [["Pt", "2d", "1/3", "2/3", 0.1616], ["Al", "1a", 0, 0, 0], ["Al", "2d", "1/3", "2/3", 0.6464]], "relaxed_in": "HSEsol", "starting_structure": "a calculated one from the Materials Project", "before_relaxation": {"space_group": "P-3m1", "cell": {"a": 4.207, "c": 5.189}, "sites": [["Pt", "2d", "1/3", "2/3", 0.1661], ["Al", "1a", 0, 0, 0], ["Al", "2d", "1/3", "2/3", 0.6468]]}}, "notes_on_the_results": {"notes": ["Relaxed Pt₂Al₃: space group P-3m1, 5 atoms in the primitive cell, 15.66 Å³ per atom, 9.99 g/cm³", "Neighbours: Pt has 8 Al at 2.49 to 2.64 Å and 3 Pt at 2.94 Å. Al1 has 6 Pt at 2.56 Å and 6 Al at 3.03 Å. Al2 has 5 Pt (1 at 2.49, 3 at 2.62 and 1 at 2.64 Å) and 6 Al (3 at 2.85 and 3 at 3.03 Å).", "Formation energy: −1.157 eV per atom, from fcc Pt (space group Fm-3m, ferromagnetic in the lowest state that our search found in HSEsol, unlike the real metal) and fcc Al (space group Fm-3m).", "Magnetism: no moments. No lower state with moments came from a search in r²SCAN, or from a start with high spins in HSEsol.", "r²SCAN had relaxed the crystal to 15.94 Å³ per atom.", "Band gap (HSEsol): none, so it is a metal."]}, "run_times": {"this_calculation": ["r²SCAN single point, 7 runs (5 atoms): from 3 s (144 k-points) to 7 s (525 k-points, spin-polarised, light settings) on 4 vCPUs (AMD EPYC), summing to 38 s.", "r²SCAN relaxation (5 atoms, 525 k-points, 5 steps): 9 s on 4 vCPUs (AMD EPYC).", "r²SCAN relaxation (5 atoms, 1,152 k-points, 4 steps): 4 s on 16 vCPUs (AMD EPYC).", "HSEsol single point, 3 runs (5 atoms, 144 k-points): from 8 s to 18 s (spin-polarised) on 16 vCPUs (AMD EPYC), summing to 40 s.", "HSEsol relaxation (5 atoms, 144 k-points, 5 steps): 32 s on 16 vCPUs (AMD EPYC).", "Together these used 23 vCPU-minutes."]}}